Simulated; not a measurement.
{"formula": "Ag3GaAl2", "space_group": "P2_1/m", "property": "orbital make-up of the electronic states", "method": {"name": "r²SCAN, with Löwdin's projections of the states", "program": "our DFT code", "known_error": "In our tests on 61 crystals, our DFT code and VASP agreed within 0.05 eV on a centre and 1 point on a share nine times in ten, but another choice of orbitals often changes a share by 10 to 60% of itself, and typically moves a centre by 0.1 eV, or by 0.3 for an early metal's d and 0.7 for a metal's p."}, "notes": ["Our DFT code projects the states on free atoms' orbitals, made orthogonal by Löwdin's method, and our own script averages over energy, so counts and shares are approximate.", "A shell's centre is the mean energy of the middle 80% of its filled states, over all its element's atoms, and its marks are the means around their 10% and 90% points. Its count includes its share of the bonds, so a formally empty shell has one too.", "Energies are from the Fermi level, and states are counted down to −12 eV, or −17 for Ga 4s, Ga 4p and Al 3p. A shell may have gaps between its marks, so its centre is a mean and needn't be a level. Weight in a distant band can pull a mark far out, and the centre too.", "Densities of states are of both spins, and are converged to about 5%, except beside narrow peaks and in dips. Those at the Fermi level are averaged over about 0.1 eV, so beside a steep edge they take in its tail.", "The rest of the states lies in shells that aren't named, such as most elements' outer s, or in no orbital, as between the atoms. Most metals' empty p shells aren't projected on, so their neighbours' counts and shares take in part of that weight."], "values": {"filled_shells": {"Ag 4d": {"electrons_per_atom": 9.8, "centre_eV": -5.71, "lower_mark_eV": -6.9, "upper_mark_eV": -4.3}, "Ga 4s": {"electrons_per_atom": 1.3, "centre_eV": -6.41, "lower_mark_eV": -9.7, "upper_mark_eV": -1.2}, "Ga 4p": {"electrons_per_atom": 2.4, "centre_eV": -4.01, "lower_mark_eV": -7.8, "upper_mark_eV": -0.8}, "Al 3p": {"electrons_per_atom": 2.3, "centre_eV": -4.2, "lower_mark_eV": -8.3, "upper_mark_eV": -0.9}}, "states_at_the_fermi_level_per_eV_per_atom": 0.25, "mean_states_per_eV_per_atom_in_ranges_from_the_fermi_level": {"−1.5 to 0 eV": 0.27, "−0.3 to 0 eV": 0.25, "0 to 0.3 eV": 0.25, "0 to 1.5 eV": 0.29}, "shares_at_the_fermi_level_percent": {"Al 3p": 35, "Ga 4p": 16, "Ag 4d": 10, "Ga 4s": 9, "the rest": 30}, "states_at_the_fermi_level_per_eV_per_atom_of_its_element": {"Ag 4d": 0.051, "Ga 4s": 0.14, "Ga 4p": 0.24, "Al 3p": 0.26}}, "structure": {"cell": {"a": 5.521, "b": 4.865, "c": 7.554, "beta": 100.47}, "sites": [["Ag", "2e", 0.0244, 0.25, 0.1162], ["Ag", "2e", 0.2078, 0.25, 0.7826], ["Ag", "2e", 0.3643, 0.25, 0.4469], ["Ga", "2e", 0.7051, 0.25, 0.7801], ["Al", "2e", 0.5263, 0.25, 0.1124], ["Al", "2e", 0.8627, 0.25, 0.4453]], "relaxed_in": "r²SCAN", "starting_structure": "a calculated one from the Alexandria database"}, "ground_state": {"method": "r²SCAN", "program": "our DFT code", "energy_above_hull_meV_per_atom": 62, "magnetic_order": "none"}, "notes_on_the_results": {"notes": ["Within 1.5 eV of the Fermi level the density of states, per eV and atom and averaged over about 0.1 eV, is highest (0.34) at +1.05 eV. Within 1.5 eV of the Fermi level it is lowest (0.24) at −0.35 eV.", "The remaining notes are on the crystal's structure and ground state.", "Another structure of this formula, one from Alexandria in space group Pmmn, lies 36 meV per atom below the crystal."]}, "run_times": {"this_property": ["Our DFT code, r²SCAN single point with density of states (12 atoms, 245 k-points, 1,512-point k-mesh for the density of states): 76 s on 16 vCPUs (Intel Xeon)."]}}